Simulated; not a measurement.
{"formula": "Ag2AlBS4", "space_group": "I-4", "property": "point defect", "of": {"defect": "Al on B's site"}, "method": {"name": "r²SCAN supercell at one k-point, searched from several starting structures in PBEsol, corrected for its size, and set against HSE06's band edges", "program": "VASP 6.6.1, with our DFT code for the band edges and the permittivity, and pydefect 0.10.1 for the correction"}, "notes": ["Charges from +2 to −2 were calculated, in a supercell of 48 atoms whose images lie 10.0 Å apart. There, at one mean-value k-point, away from Γ, VASP relaxed 17 defect structures with PBEsol, and then, with r²SCAN, the best at each charge that the defect held. A relaxation stops, often at its first step in the second functional, once it is predicted to gain under 4 meV more in the first or 8 meV in the second, and that gain is counted. One that runs out of steps may have up to 50 meV left. The size correction (after Kumagai and Oba) uses a static permittivity of 8.0 to 8.7 by axis.", "An electron that might trap itself beside it wasn't sought. Only the nearest neighbours are listed, so longer bonds may be left out.", "The remaining notes are on the crystal's structure and ground state.", "r²SCAN puts Cu's and Ag's filled d levels too high, so such a compound's gap is typically 0.6 to 1.1 eV too narrow, and can close."], "caution": "Some of these results are doubtful; see the notes after them.", "structure": {"cell": {"a": 5.59, "c": 9.546}, "sites": [["Ag", "2a", 0, 0, 0], ["Ag", "2c", 0, 0.5, 0.25], ["Al", "2b", 0, 0, 0.5], ["B", "2d", 0, 0.5, 0.75], ["S", "8g", 0.1821, 0.2784, 0.6353]], "relaxed_in": "r²SCAN", "starting_structure": "a calculated one from the Alexandria database"}, "values": {"stable_charges": null, "transition_levels": null, "formation_energy_with_fermi_level_at_valence_band_top_eV": null, "formation_energy_with_fermi_level_in_mid_gap_eV": null}, "ground_state": {"method": "r²SCAN", "program": "our DFT code", "energy_above_hull_meV_per_atom": 28, "magnetic_order": "none"}, "notes_on_the_results": {"notes": ["The band edges are HSE06's, by our DFT code, 3.2 eV apart. Aligned by the mean electrostatic potential, HSE06's valence-band top lies 0.53 eV below r²SCAN's, and its conduction-band bottom 0.16 eV above r²SCAN's, whose gap is 2.54 eV with the supercell's settings. Unless it is said below, a deep level stays put while those edges move, so its depth changes by that edge's shift.", "The defect's levels aren't settled, since at a charge of −2 the whole cell rearranged. Started from the same rearrangement, the perfect supercell gains nothing that matters in PBEsol, so the rearrangement is the defect's own, and reaches too far for this cell.", "The study goes on without counting those runs of the defect, so none of the numbers below is settled. The states that are counted give no level in the gap.", "At a charge of 0, it has 4 S at 2.20 Å, where B had 4 S at 1.94 Å.", "Formation energy, not settled: 0.09 eV with the Fermi level in mid-gap (0.09 eV at the valence-band top and 0.09 eV at the conduction-band bottom), under the conditions of growth that favour the defect most, with chemical potentials, counted from the elements at 0 K, of −2.70 eV for Al and −0.54 eV for B, in equilibrium with solid AgAlS₂ from the Materials Project and solid AgBS₂ (structure by analogy). These energies put the crystal 28 meV per atom above its competing phases of other formulas, which is within the functional's error, so it is taken as level with them, which narrows the chemical potentials' range or fixes them.", "At a charge of −2 at least one starting structure didn't settle, or rearranged the whole cell, and is left out.", "These further numbers aren't settled. Another state at a charge of −2 isn't counted, since the whole cell rearranged. If it is counted, then by r²SCAN's own states, at 0, −1 and −2, (0/−2) lies 0.08 eV below the conduction-band bottom."], "on_the_method": {"known_error": "This sort of defect wasn't checked systematically, but donors' levels deeper than 0.1 eV were 0.4 eV from measured ones on average, and anion vacancies' 0.6 eV; formation energies were 0.5 eV off for Schottky and Frenkel pairs, nearly all in halides, and a like calculation of neutral oxygen vacancies was 0.8 eV off."}}, "run_times": {"this_property": ["Our DFT code, r²SCAN single point (8 atoms, 4×4×4 k-mesh): 12 s on 4 vCPUs (AMD EPYC 7R43).", "Our DFT code, HSE06 single point with band energies (8 atoms, 4×4×4 k-mesh, bands at 1 k-point): 19 s on 16 vCPUs (Intel Xeon).", "Our DFT code, r²SCAN single point with band energies (8 atoms, 128 k-points, bands at 4 k-points): 8 s on 4 vCPUs (Intel Xeon Platinum 8488C).", "Our DFT code, r²SCAN DFPT Γ-point phonons, permittivity and Born charges with their ground state (8 atoms, 5×5×5 k-mesh, further k-points of its own for the field's response): 19 s on 16 vCPUs (AMD EPYC).", "pydefect, finite-size charge corrections, 16 runs: 2 to 3 s each on 4 vCPUs (AMD EPYC), summing to 41 s.", "Its runs, timed or not, include those on the perfect crystal, and any on an element, but not those behind its hull of competing phases."]}}